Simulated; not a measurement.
{"formula": "Fe(SO4)2", "space_group": "P1", "property": "band gap", "method": {"name": "HSE06, without phonons or spin–orbit coupling", "program": "dft", "known_error": "In our tests on 44 magnetic insulators of 3d metals, HSE06 missed the measured gap, mostly an edge of absorption, by 0.7 eV on average, and was usually too wide."}, "notes": ["The least direct gap is taken within one spin.", "HSE06's band edges were sought on its k-mesh, at points where the ground state's bands lie at or near their edges, and where its own levels pointed to a narrower gap. So a place that symmetry doesn't fix is usually taken from those bands, and is only rough.", "HSE06 can hold up moments and open a false gap in a compound that is really a metal, as many with one d electron or a mixed valence are.", "Coordinates of k are in the reciprocal axes of the conventional cell.", "The remaining notes are on the crystal's structure and ground state.", "r²SCAN+U can choose the wrong magnetic order, or give one to a crystal that really has none."], "caution": "The crystal's structure or ground state is in some doubt; see the notes after the results.", "structure": {"cell": {"a": 8.152, "b": 8.182, "c": 8.839, "alpha": 90.31, "beta": 117, "gamma": 119.34}, "sites": [["Fe", "1a", 0, 0, 0], ["Fe", "1a", 0.0045, 0.4941, 0.5173], ["Fe", "1a", 0.4075, 0.1999, 0.611], ["S", "1a", 0.198, 0.8017, 0.312], ["S", "1a", 0.2196, 0.8918, 0.8165], ["S", "1a", 0.4971, 0.6071, 0.8064], ["S", "1a", 0.5027, 0.3881, 0.3182], ["S", "1a", 0.9208, 0.3131, 0.8201], ["S", "1a", 0.9243, 0.1046, 0.3252], ["O", "1a", 0.0115, 0.3167, 0.3678], ["O", "1a", 0.0346, 0.6736, 0.3575], ["O", "1a", 0.0439, 0.7043, 0.6721], ["O", "1a", 0.084, 0.8296, 0.1412], ["O", "1a", 0.0867, 0.0705, 0.4692], ["O", "1a", 0.0948, 0.463, 0.9859], ["O", "1a", 0.1092, 0.9785, 0.8422], ["O", "1a", 0.307, 0.2338, 0.1517], ["O", "1a", 0.3288, 0.7257, 0.3124], ["O", "1a", 0.3426, 0.6378, 0.6573], ["O", "1a", 0.3487, 0.8629, 0.9797], ["O", "1a", 0.3726, 0.028, 0.7619], ["O", "1a", 0.377, 0.9944, 0.4526], ["O", "1a", 0.4302, 0.4006, 0.7675], ["O", "1a", 0.443, 0.3707, 0.4589], ["O", "1a", 0.4843, 0.6465, 0.9626], ["O", "1a", 0.5745, 0.5829, 0.3034], ["O", "1a", 0.6776, 0.3479, 0.3726], ["O", "1a", 0.7192, 0.7362, 0.8361], ["O", "1a", 0.7209, 0.9858, 0.3212], ["O", "1a", 0.7239, 0.3262, 0.7523], ["O", "1a", 0.8531, 0.1119, 0.8348], ["O", "1a", 0.9065, 0.0501, 0.1564], ["O", "1a", 0.9816, 0.3335, 0.682]], "relaxed_in": "r²SCAN+U (U = 2.5 eV on Fe)", "starting_structure": "a calculated one from the Alexandria database"}, "values": {"band_gap_eV": 0.46, "gap_type": "indirect, but nearly direct", "valence_top_at": "near k = (−0.44, 0.19, 0.69)", "conduction_bottom_at": "near k = (−0.31, 0.11, 0.13)", "least_direct_gap_eV": 0.47, "least_direct_gap_at": "zone-boundary point k = (−0.5, 0.5, 0.5)", "sizes_of_the_largest_moments_within_atomic_spheres_μB": {"Fe": 4.1, "O": 0.44}}, "ground_state": {"method": "r²SCAN+U", "program": "dft", "energy_above_hull_meV_per_atom": 102, "band_gap_eV": 0.14, "magnetic_order": "ferrimagnetic"}, "notes_on_the_results": {"notes": ["Both edges belong to the majority spin.", "The remaining notes are on the crystal's structure and ground state.", "The crystal's relaxation began in space group R3 with 33 atoms in the primitive cell, and didn't keep that symmetry."]}, "run_times": {"this_property": ["HSE06 single point with band energies, 3 runs (33 atoms, 3×3×3 k-mesh, spin-polarised): from 91 s (bands at 7 k-points) to 2.0 min (bands at 9 k-points) on 32 vCPUs (AMD EPYC), summing to 5.3 min.", "PBEsol+U single point, 2 runs (33 atoms, 8 k-points, spin-polarised): 14 to 24 s each on 4 vCPUs (AMD EPYC).", "PBEsol+U search for the lowest filling of the orbitals (33 atoms, 8 k-points, spin-polarised, light settings): 77 s on 4 vCPUs (AMD EPYC).", "Together these used 3.0 vCPU-hours."]}}